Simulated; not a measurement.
{"formula": "TiSnO4", "space_group": "I4_1md", "property": "point defect", "of": {"defect": "interstitial H"}, "method": {"name": "r²SCAN supercell at one k-point, searched from several starting structures in PBEsol, corrected for its size, and set against HSE06's band edges", "program": "VASP 6.6.1, with our DFT code for the band edges and the permittivity, and pydefect 0.10.1 for the correction", "known_error": "This sort of defect wasn't checked systematically, but donors' levels deeper than 0.1 eV were 0.4 eV from measured ones on average, and anion vacancies' 0.6 eV; formation energies were 0.5 eV off for Schottky and Frenkel pairs, nearly all in halides, and a like calculation of neutral oxygen vacancies was 0.8 eV off."}, "notes": ["Charges from +1 to −1 were calculated, in a supercell of 96 atoms whose images lie 11.2 Å apart. There, at one mean-value k-point, away from Γ, VASP relaxed twelve defect structures with PBEsol, and then, with r²SCAN, the best at each charge that the defect held. A relaxation stops, often at its first step in the second functional, once it is predicted to gain under 4 meV more in the first or 8 meV in the second, and that gain is counted. One that runs out of steps may have up to 50 meV left. The size correction (after Kumagai and Oba) uses a static permittivity of 26 to 137 by axis.", "Only its likeliest places were calculated, so a lower one may have been missed. Only the nearest neighbours are listed, so longer bonds may be left out. In such a compound of Ti, HSE06's gap may be too wide as well as too narrow, and the levels' depths err with it. The edges' error also passes into the formation energies of charged states, and of those with a shallow or localised carrier.", "The remaining notes are on the crystal's structure and ground state.", "The gap in r²SCAN is typically 20 to 30% too narrow, by our tests."], "caution": "Some of these results are doubtful; see the notes after them.", "structure": {"cell": {"a": 6.618, "c": 6.177}, "sites": [["Ti", "4a", 0, 0, 0], ["Sn", "4a", 0, 0, 0.4978], ["O", "8b", 0, 0.1932, 0.7589], ["O", "8b", 0, 0.1965, 0.2363]], "relaxed_in": "r²SCAN", "starting_structure": "a calculated one from the Alexandria database"}, "values": {"host_band_gap_eV": 3.44, "stable_charges": [1, 0], "further_charges_may_be_stable": true, "transition_levels": [{"charges": "+1/0", "above_valence_band_eV": 3.18, "below_conduction_band_eV": 0.26, "kind": "electron localised at the defect"}], "formation_energy_with_fermi_level_at_valence_band_top_eV": {"+1": -2.04, "0": 1.14}, "formation_energy_with_fermi_level_in_mid_gap_eV": -0.32, "growth_for_these_energies": {"favours_the_defect": "most", "chemical_potentials_from_elements_at_0_K_eV": {"H": -0.71}, "in_equilibrium_with": ["H₂ gas at 1000 K and 1 bar"]}, "unpaired_electrons": {"+1": 0, "0": 1}, "capture_of_a_carrier": {"charge_before": 0, "captures": "hole", "zero_phonon_line_eV": 3.18, "relaxation_energy_eV": 0.8, "mean_phonon_energy_meV": 80, "huang_rhys_factor": 10.1, "classical_barrier_to_nonradiative_capture_eV": 1.76, "emission_peak_if_radiative_eV": 2.38, "emission_width_at_300_K_eV": 0.62}}, "ground_state": {"method": "r²SCAN", "program": "our DFT code", "energy_above_hull_meV_per_atom": 49, "magnetic_order": "none"}, "notes_on_the_results": {"notes": ["Aligned by the mean electrostatic potential, HSE06's valence-band top lies 0.75 eV below r²SCAN's, and its conduction-band bottom 0.50 eV above r²SCAN's, whose gap is 2.18 eV with the supercell's settings. These values leave out spin–orbit coupling, which hardly changes the ground state's gap. Unless it is said below, a deep level stays put while those edges move, so its depth changes by that edge's shift.", "At the level (+1/0) the electron is localised on a single Ti (one with 6 O neighbours). Its energy is taken from the orbital that it fills, in the distorted cell with that orbital empty, since r²SCAN would spread it out, and moves with the conduction-band bottom from r²SCAN to HSE06. It isn't known whether the defect can turn negative, since no starting structure put a second electron into the first one's distortion.", "At a charge of +1, it has 1 O at 0.99 Å. At a charge of 0 the defect has the localised electron. 85% of its orbital is on one Ti. The Ti's 6 bonds to O, of 1.86 to 2.19 Å, change by between −0.02 and +0.15 Å.", "At a charge of 0 the defect can capture a hole from the valence-band top, which frees 3.18 eV. The atoms then move, by 1.5 amu^½ Å in mass-weighted distance, and give 0.80 eV to phonons, so the emission peaks at 2.38 eV. Of that relaxation, 0.32 eV is the correction for the cell's size, mostly for the ions' polarisation beyond it. The motion and its forces are only those within the cell. By the forces that set off that motion, the phonons' mean energy is 80 meV, and so the Huang–Rhys factor is 10. That makes the band 0.59 eV wide at half its height in the cold, and 0.62 eV at 300 K. The two states' parabolas cross 1.8 eV up, which is the classical barrier to capture without light. Any error in HSE06's gap passes into these energies. Stiff modes rule the phonons' mean energy, so the Huang–Rhys factor is a lower bound. The hole is taken from its band's edge, though by this method it first traps itself in this crystal, by 0.21 eV, which would lower the zero-phonon line by as much. In our tests in GaN, this method's emission peaks were 0.15 to 0.9 eV too low.", "With the Fermi level at the valence-band top, the formation energy is 6.45 eV at a charge of −1. By these runs that charge is never stable, and in a larger cell the defect may not keep it.", "H₂ is taken as no richer than at 1000 K and 1 bar, and all else is at 0 K. Steam and hydrogen's other gaseous compounds are counted only as solids at 0 K, so in a crystal that hydrogen reduces easily the true formation energy is higher. With the Fermi level less than 2.04 eV above the valence-band top its energy is below zero, so it would form until it had pushed the Fermi level back.", "The remaining notes are on the crystal's structure and ground state.", "Another structure of this formula, one from the Materials Project in space group Cmmm, lies 24 meV per atom below the crystal."]}, "run_times": {"this_property": ["Our DFT code, r²SCAN single point (12 atoms, 4×4×4 k-mesh): 8 s on 4 vCPUs (AMD EPYC).", "Our DFT code, HSE06 single point (12 atoms, 4×4×4 k-mesh): 14 s on 16 vCPUs (AMD EPYC).", "Our DFT code, r²SCAN single point with band energies (12 atoms, 5×5×5 k-mesh, bands at 4 k-points): 9 s on 4 vCPUs (AMD EPYC).", "Our DFT code, r²SCAN DFPT Γ-point phonons, permittivity and Born charges with their ground state (12 atoms, 5×5×5 k-mesh, further k-points of its own for the field's response): 26 s on 16 vCPUs (AMD EPYC).", "Our DFT code, r²SCAN DFPT Γ-point phonons with their ground state (12 atoms, 8×8×8 k-mesh): 53 s on 16 vCPUs (AMD EPYC).", "pydefect, finite-size charge corrections, 18 runs: 2 to 4 s each on 4 vCPUs, summing to 44 s.", "Its runs, timed or not, include those on the perfect crystal, and any on an element, but not those behind its hull of competing phases."]}}